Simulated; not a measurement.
{"formula": "Ti4C3N", "space_group": "R-3m", "property": "pair of antisites", "of": {"defect": "C and N on each other's sites", "charge": 0}, "method": {"name": "r²SCAN supercell, relaxed in a fixed cell", "program": "dft", "known_error": "It wasn't checked against measurement; in our tests larger cells changed it by up to 0.52 eV, and may change it by more where the two atoms aren't neighbours or leave their sites."}, "notes": ["Two nearby atoms of unlike elements, from among C and N, were exchanged in a supercell of 96 atoms that repeats every 10.5 Å, and all atoms were relaxed in the fixed cell.", "An element's sites are numbered in the order in which the structure lists them."], "values": {"energy_to_exchange_two_nearby_atoms_eV": -0.16}, "structure": {"cell": {"a": 3.044, "c": 29.805}, "sites": [["Ti", "6c", 0, 0, 0.1241], ["Ti", "6c", 0, 0, 0.3746], ["C", "3a", 0, 0, 0], ["C", "6c", 0, 0, 0.2487], ["N", "3b", 0, 0, 0.5]], "relaxed_in": "r²SCAN", "starting_structure": "a calculated one from the Materials Project"}, "ground_state": {"method": "r²SCAN", "program": "dft", "energy_above_hull_meV_per_atom": 6, "magnetic_order": "none"}, "notes_on_the_results": {"notes": ["The cheapest pair is C1–N (5.27 Å), whose exchange takes −0.16 eV. Since that is below zero, the crystal is lower with some atoms exchanged than in this order.", "The mean distance to the atoms that were nearest to each site goes from 2.15 to 2.15 Å with N on C1's site (6 Ti) and from 2.17 to 2.15 Å with C on N's site (6 Ti).", "A learned potential (PET-OMat) gave DFT its first guesses, and found no other low minimum by pushing the atoms around this pair, leaving aside any in which it goes back. Also relaxed: C2–N (3.01 Å), 0.08 eV higher. The relaxation kept any symmetry that the pair has, which may be all that stops its atoms from going back."]}, "run_times": {"this_property": ["The learned potential PET-OMat, relaxations of a supercell with an antisite pair (96 atoms, 2 defect positions): 22 s on 16 vCPUs (Intel Xeon).", "r²SCAN relaxation in a fixed cell, 3 runs (96 atoms, 3×3×3 k-mesh): from 91 s to 2.1 min (both of those: 4 steps) on 16 vCPUs (AMD EPYC), summing to 5.6 min.", "r²SCAN single point, 6 runs (96 atoms): from 2.5 min (3×3×3 k-mesh, spin-polarised) to 6.4 min (180 k-points) on 16 vCPUs (AMD EPYC), summing to 23 min.", "r²SCAN single point (8 atoms, 2,160 k-points): 24 s on 16 vCPUs (AMD EPYC).", "r²SCAN single point (8 atoms, 324 k-points): 9 s on 4 vCPUs (AMD EPYC 9R45).", "Together these used 8.0 vCPU-hours.", "Its runs, timed or not, include those on the perfect crystal."]}}